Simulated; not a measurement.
{"formula": "(NH4)2TiF5", "space_group": "Pnma", "property": "magnetic ground state among collinear orders", "method": {"name": "r²SCAN+U+rVV10 (U = 1.4 eV on Ti)", "program": "dft", "known_error": "On oxides and halides with a U in our tests, it told rightly whether a magnet has a net moment or is an antiferromagnet in 158 of 184, missed measured ordered moments by 0.3 μB on average, and gave an order to 10 of 11 that really have none. Its competing phases and elements may have used one too. Put on one zero, their energies agreed within 0.13 meV per atom in nine of ten, but about one magnetic run in fifty ended in another state."}, "notes": ["The moments are spins alone, and a site's is that within a sphere whose radius is about 0.4 of its atom's shortest bond.", "A U can give moments to a compound with one d electron that really has none, as it does the metal SrVO₃, and VO₂, whose ions really pair."], "caution": "Some of these results are doubtful; see the notes after them.", "values": {"magnetic_order": "ferromagnetic", "kind_of_order_is_decided_in_this_method": false, "net_moment_μB_per_formula_unit": 1.0, "magnetisation_T": 0.089, "site_moments_μB": {"Ti": 0.69}, "list_of_orders": [{"order": "spins opposed in none of the Ti–Ti pairs at 3.82 Å, none at 6.08 Å and half at 6.41 Å", "energy_meV_per_magnetic_atom": 0.0}, {"order": "spins opposed in none of the Ti–Ti pairs at 3.82 Å, all at 6.08 Å and half at 6.41 Å", "energy_meV_per_magnetic_atom": 0.0}, {"order": "parallel spins", "energy_meV_per_magnetic_atom": 0}, {"order": "spins opposed in none of the Ti–Ti pairs at 3.82 Å, none at 6.08 Å and all at 6.41 Å", "energy_meV_per_magnetic_atom": 0.0}, {"order": "spins opposed in all of the Ti–Ti pairs at 3.82 Å, all at 6.08 Å and half at 6.41 Å", "energy_meV_per_magnetic_atom": 0.1}]}, "structure": {"cell": {"a": 6.081, "b": 7.645, "c": 11.296}, "sites": [["N", "4c", 0.0147, 0.25, 0.3585], ["N", "4c", 0.4498, 0.25, 0.796], ["H", "4c", 0.073, 0.25, 0.6415], ["H", "4c", 0.304, 0.25, 0.841], ["H", "4c", 0.3868, 0.25, 0.0829], ["H", "4c", 0.4552, 0.25, 0.2263], ["H", "8d", 0.0335, 0.6385, 0.2454], ["H", "8d", 0.1117, 0.1419, 0.3708], ["Ti", "4a", 0, 0, 0], ["F", "4c", 0.1204, 0.25, 0.9836], ["F", "8d", 0.1129, 0.5338, 0.8346], ["F", "8d", 0.2223, 0.0637, 0.5612]], "relaxed_in": "r²SCAN+U+rVV10 (U = 1.4 eV on Ti)", "starting_structure": "a measured one from the Crystallography Open Database"}, "ground_state": {"method": "r²SCAN+U+rVV10", "program": "dft", "energy_above_hull_meV_per_atom": 0}, "notes_on_the_results": {"notes": ["By their coarse meshes of k-points, the list's energies can be several meV off.", "The lowest orders that were compared lie within 1 meV per magnetic atom of each other, so in this method the crystal would order only below about 10 K, if at all, unless other pairs of spins couple more strongly.", "The magnetic order is undecided, since the lowest states are too close to rank with confidence. One of them has opposed spins and no net moment, and the values are for another.", "This is the lowest state found from 15 collinear starts. The list's distances and energies, per Ti, are from rougher runs with fewer k-points, on the structure relaxed from parallel spins. In the rougher runs, an opposed order at +0.1 meV per Ti has a gap in r²SCAN+U+rVV10 that is 0.20 eV wider than parallel spins'. The list leaves out further states, from +0.1 up.", "The electrons with a U may settle in several states, and this is the lowest that a search found in this cell."]}}